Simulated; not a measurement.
{"formula": "LaAgPb", "space_group": "P6_3mc", "property": "Bader charges", "method": {"name": "r²SCAN, with Bader's analysis of the density", "program": "our DFT code", "known_error": "In our tests on over 100 crystals, our DFT code's and VASP's mean charges of an element differed by 0.01 e in the median, and by about 0.3 e at most, in perchlorates, where our DFT code's match a calculation with all the electrons."}, "notes": ["A Bader charge is not an oxidation state: in a salt it's usually smaller, and in an alloy it also counts how the atoms share the space.", "Our own script averages the atoms' charges, and gives any maximum of the density on a bond between two like atoms of a non-metal or metalloid to those atoms.", "Electrons between the atoms, as in an electride, count as an atom's unless the density has a maximum there.", "The values leave out spin–orbit coupling."], "caution": "The crystal's structure or ground state is in some doubt; see the notes after the results.", "values": {"mean_charges_e": {"La": 1.49, "Ag": -0.61, "Pb": -0.87}, "mean_basin_volumes_Å3": {"La": 24.4, "Ag": 25.2, "Pb": 33.2}}, "structure": {"cell": {"a": 4.905, "c": 7.951}, "sites": [["La", "2a", 0, 0, 0], ["Ag", "2b", "1/3", "2/3", 0.1978], ["Pb", "2b", "1/3", "2/3", 0.7832]], "relaxed_in": "r²SCAN", "starting_structure": "a calculated one from the Materials Project"}, "ground_state": {"method": "r²SCAN", "program": "our DFT code", "energy_above_hull_meV_per_atom": 0, "magnetic_order": "none"}, "notes_on_the_results": {"notes": ["The remaining notes are on the crystal's structure and ground state.", "Learned potentials relaxed some other structures of this formula and put them higher, and DFT didn't calculate them, so one may still be lower.", "Spin–orbit coupling takes the ground state's density of states at the Fermi level from 0.07 to 0.10 per eV per atom."]}, "run_times": {"this_property": ["Our DFT code, r²SCAN single point with Bader charges (6 atoms, 700 k-points): 18 s on 4 vCPUs (AMD EPYC)."]}}